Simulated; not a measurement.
{"fragment": "cyclo[CH2CH2CH2CH2CH2]", "formula": "C5H10", "face": "Ru(0001)", "about": "Part of a network of reactions for the thermal atomic layer deposition of Ru on itself. The slab was cut from the crystal at rev-vdW-DF2's lattice (a = 2.711, c = 4.276 Å), and is 6.4 Å thick, with its lowest 50% of atoms held. In rev-vdW-DF2's tests of this slab with Cl, CO and an adatom, a finer k-mesh than the energies' moved an energy of adsorption by up to 0.01 eV (0.5%), a wider cell (where the site was the same) by 0.01 eV (0.6%), and more held layers by 0.07 eV (3.3%), where the percentages are of those energies' mean size.", "method": "Plane-wave PAW DFT. rev-vdW-DF2 made the structures and vibrations, from starts that learned potentials proposed, and r²SCAN+rVV10, optB88-vdW and RPBE are single points on those structures. optB88-vdW is close kin to rev-vdW-DF2, so their agreement shows little, and RPBE has no dispersion, so it binds large fragments too weakly. A star marks what is adsorbed. Each fragment is alone in its cell on a clean face, where a film that grows is crowded and rough. Energies are electronic, with no zero-point energy unless they say so. The slab is Ru64, with its lowest 32 atoms held, in a cell of 1.02 nm² by 25 Å, with a dipole correction. Its k-mesh is 2×2 shifted for structures and 3×3 shifted for energies, which are extrapolated from a Gaussian smearing of 0.2 eV. Each energy had a search for lower electronic states. rev-vdW-DF2's also tested for a magnet, and the other methods have spin only where it found one. Free molecules and solids were relaxed in rev-vdW-DF2 too, in cells and meshes of their own, and each method has one cutoff for them and the slab. Atoms count as bonded within 1.22 times the sum of their covalent radii plus 0.1 Å, and hollows of different stacking aren't told apart. Wavenumbers are with the slab held still, so by the reduced mass the stretch of a bond to one of its atoms is too low, by up to about half where that atom is much the lighter.", "search": "The learned potential PET-MAD relaxed 64 starts, which were made by docking it at random sites. It then tried 32 changes to the lowest. Another learned potential relaxed 96 more starts. DFT relaxed 3 of the proposed structures.", "known_errors": ["Against 9 binding energies of H, O and small molecules on Ru, Rh and Ir, derived from measurements, the mean absolute error was 0.33 eV (29% of the mean size) in rev-vdW-DF2, 0.49 (43%) in r²SCAN+rVV10, 0.33 (29%) in optB88-vdW and 0.29 (25%) in RPBE. In rev-vdW-DF2, all of them were too strong. RPBE's error is mostly that of NH₃ and two alkanes, which it binds too weakly or not at all. In rev-vdW-DF2, 7 differences between them of over 0.2 eV (0.61 on average) were 25% off, and 100% had the right sign. So rev-vdW-DF2 missed our pass mark (0.2 eV and 25%, with differences under 50% off and 85% right in sign). Trends between faces are barely tested. No measured case had a halogen, a precursor or a large ligand, or was on Mo or a compound.", "A random 75 early fragments were searched again, about three times as hard and from another seed. In rev-vdW-DF2 that found a state over 0.1 eV lower (3% of a mean formation energy) in 6 of them, by at most 0.8 eV. The larger ones among them had had about 50 to 65 starts on PET-MAD, where later ones have 112."], "adsorption_energy_eV": {"reaction": "cyclo[CH2CH2CH2CH2CH2](g) → cyclo[CH2CH2CH2CH2CH2]*", "rev-vdW-DF2": -0.62, "r²SCAN+rVV10": -0.79, "optB88-vdW": -0.69, "RPBE": 0.37, "range": "1.16 eV, 188% of their mean size (0.17 eV without RPBE)", "signs": "differ, but only by RPBE's"}, "formation_energy_eV": {"reaction": "5 CH4(g) → cyclo[CH2CH2CH2CH2CH2]* + 5 H2(g)", "rev-vdW-DF2": 2.83, "r²SCAN+rVV10": 3.14, "optB88-vdW": 2.79, "RPBE": 4.48, "range": "1.69 eV, 51% of their mean size (0.35 eV without RPBE)", "signs": "agree"}, "desorption": {"about": "Whole, by detailed balance with an ideal gas, assuming that every collision sticks with no barrier, on 15 sites a nm². It may react sooner. The adsorbate's atoms vibrate harmonically on a rigid slab, with imaginary modes and those under 50 cm⁻¹ raised to that, which understates the entropy of what is loosely bound.", "°C": [200, 300, 400], "rev-vdW-DF2_zero_point_change_on_adsorbing_eV": -0.08, "free_energy_of_adsorption_at_10_Pa_eV": {"rev-vdW-DF2": [0.52, 0.76, 1.0], "r²SCAN+rVV10": [0.35, 0.6, 0.84], "optB88-vdW": [0.45, 0.69, 0.93]}, "log10_rate_constant_per_s": {"rev-vdW-DF2": [9.5, 10.7, 11.4], "r²SCAN+rVV10": [7.8, 9.2, 10.2], "optB88-vdW": [8.8, 10.0, 10.9], "range": [1.7, 1.5, 1.2]}, "unbound_at_this_structure_or_too_weakly_bound_for_a_rate_in": ["RPBE"]}, "in_rev-vdW-DF2": {"bonded": "no bond to the slab", "bonds_to_the_slab_Å": "none, and the nearest contact is 2.13 Å", "own_bonds_Å": {"C1–C4": 1.54, "C4–C7": 1.54, "C7–C10": 1.53, "C1–C13": 1.54, "C10–C13": 1.53}, "bader_charge_e": 0.01, "bader_charges_e": {"C1": 0.02, "C4": 0.02, "C7": 0.04, "C10": 0.03, "C13": 0.04}, "work_function_eV": {"clean": 5.3, "with_it": 4.52}, "largest_move_of_a_slab_atom_Å": 0.02, "wavenumbers_cm-1": "44 46 69 93 101 120 155 280 522 603 692 785 826 878 878 895 904 937 1014 1028 1113 1142 1147 1167 1179 1223 1230 1262 1288 1299 1356 1374 1384 1419 1434 2588 2630 2642 2924 2927 2960 2962 2985 2990 2999", "structure_Å": "C1 0.00 0.00 3.25; H2 -0.41 -0.20 2.22; H3 -0.89 -0.01 3.90; C4 0.76 1.34 3.27; H5 0.74 1.80 2.24; H6 0.31 2.10 3.92; C7 2.22 1.01 3.65; H8 2.36 1.11 4.74; H9 2.95 1.67 3.15; C10 2.37 -0.46 3.26; H11 2.52 -0.52 2.14; H12 3.25 -0.96 3.68; C13 1.03 -1.09 3.61; H14 1.00 -1.30 4.70; H15 0.84 -2.04 3.09"}, "run_times": ["a search for a fragment's poses with the learned potential PET-MAD (79 atoms): 332 s on 16 vCPUs (AMD EPYC).", "relaxations with a learned potential, and not DFT (79 atoms): 21 s on one shared H100.", "rev-vdW-DF2 relaxation of a slab, 4 runs (64 to 79 atoms): 29 to 214 s each on 16 vCPUs (AMD EPYC).", "rev-vdW-DF2 single point on a slab, with a search for lower electronic states, 3 runs (64 to 79 atoms): 18 to 319 s each on 16 vCPUs (AMD EPYC).", "r²SCAN+rVV10 single point on a slab, with a search for lower electronic states, 2 runs (64 to 79 atoms): 115 to 130 s each on 16 vCPUs (AMD EPYC).", "optB88-vdW single point on a slab, with a search for lower electronic states, 2 runs (64 to 79 atoms): 35 to 57 s each on 16 vCPUs (AMD EPYC).", "RPBE single point on a slab, with a search for lower electronic states, 2 runs (64 to 79 atoms): 31 to 39 s each on 16 vCPUs (AMD EPYC).", "rev-vdW-DF2 force constants of an adsorbate by finite differences in the DFT code, 3 runs (79 atoms): 397 to 438 s each on 16 vCPUs (AMD EPYC)."]}